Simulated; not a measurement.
{"step": "SiH3CH3* → SiH2CH3* + H*", "covered_by": "Cl*, 12 in the cell, or 8.9 a nm²", "face": "Mo₃Si(110)", "about": "Part of a network of reactions for the thermal atomic layer deposition of Mo3Si on itself. The slab was cut from the crystal at rev-vdW-DF2's lattice (a = 4.891 Å), and is 6.7 Å thick, with its lowest 44% of atoms held and Si outermost. In rev-vdW-DF2 it had the lowest surface energy of 15 endings of 5 low-index faces that aren't polar, each in its smallest cell, at chemical potentials midway between those of the film's equilibria with its two neighbouring solids. In rev-vdW-DF2's tests of this slab with Cl, CO and an adatom, a finer k-mesh than the energies' moved an energy of adsorption by up to 0.008 eV (0.5%), a wider cell (where the site was the same) by 0.005 eV (0.3%), and more held layers by 0.05 eV (3.1%), where the percentages are of those energies' mean size.", "method": "Plane-wave PAW DFT in our DFT code. rev-vdW-DF2 made the structures and vibrations, from starts that learned potentials proposed, and r²SCAN+rVV10, optB88-vdW and RPBE are single points on those structures. optB88-vdW is close kin to rev-vdW-DF2, so their agreement shows little. RPBE has no dispersion, so it binds large fragments too weakly, to the slab and to each other. A star marks what is adsorbed. Energies are electronic, with no zero-point energy unless they say so. PET-MAD ran with D3 dispersion. The slab is Mo48Si24, with its lowest 32 atoms held, in a cell of 1.35 nm² by 25 Å, with a dipole correction. Its k-mesh is 2×2 shifted for structures and 3×3 shifted for energies, which are extrapolated from a Gaussian smearing of 0.2 eV. Each energy had a search for lower electronic states. rev-vdW-DF2's also tested for a magnet, and the other methods have spin only where it found one. In a bond or a structure the slab's atoms are marked (s) and the layer's (l), and z is from the slab's highest atom under the layer alone. Atoms count as bonded within 1.22 times the sum of their covalent radii plus 0.1 Å, and hollows of different stacking aren't told apart. Wavenumbers are with the slab held still, so by the reduced mass the stretch of a bond to one of its atoms is too low, by up to about half where that atom is much the lighter. The layer is held still too, so the stretch of a heavy atom's bond to one of its light atoms can be several times too low. The layer's copies are spectators, and whatever the equation names is added to them. Every structure has that same count, which stay whole on the slab but are arranged anew, and its energy is taken against the layer alone, as its own search arranged it, which needn't be the lowest way. What is added can squeeze the spectators into the rest of a small cell, which can cost more than on a wide face at this coverage. Only a metal atom that is added, bare or in a complex, may bond to spectators, and not if one of its ligands is their like. Any other bond to one counts as another species, and so as another step. Whether such a layer would form, or last at a process's temperature, isn't tested here. Each reactant and product is at its lowest found, in a cell of its own with the whole layer. But SiH3CH3* was sought by landing the free molecule, so a lower form may lie behind a barrier. A path may pass through such a form, and the values still count from the given one.", "the_layer_alone_in_rev-vdW-DF2": {"copies_by_their_bonds": {"Cl to 1 Mo": 4, "Cl to 1 Si": 4, "Cl to 1 Mo and 1 Si": 4}}, "search": "The learned potential PET-MAD began 18 scans and 40 guesses with the bonds half made, tried tops in 80 further arrangements of the spectators, and refined the lowest. DFT tried 2 of its lowest paths, and a lower one may exist. Moves between sites, of the spectators too, are taken to be faster than the step.", "known_errors": ["Against 15 barriers of small molecules on Ru, Rh, Ir and NiAl, derived from measurements (three are those of functionals that match molecular beams, one of them RPBE), the mean absolute error was 0.41 eV (46% of the mean size) in rev-vdW-DF2, 0.50 (55%) in r²SCAN+rVV10, 0.35 (39%) in optB88-vdW and 0.16 (18%) in RPBE. On average rev-vdW-DF2 put the 7 from the gas 0.56 eV (77%) too low, the 5 splittings on the surface 0.29 eV (31%) too low and the 3 recombinations 0.28 eV (22%) too high. In rev-vdW-DF2, 29 differences between them of over 0.2 eV (0.87 on average) were 58% off, and 86% had the right sign. So rev-vdW-DF2 missed our pass mark (0.2 eV and 25%, with differences under 50% off and 85% right in sign). RPBE met it. Trends between faces are barely tested. No measured case had a halogen, a precursor or a large ligand, or was on Mo or a silicide.", "That check is of clean faces. Among spectators only two values were checked, water's binding among O on Ru and CO's barrier to burning among O on Rh (with 0.44 of a layer, against the measured 0.5), and the mean absolute error was 0.18 eV (20% of the mean size) in rev-vdW-DF2, 0.33 (37%) in r²SCAN+rVV10, 0.18 (21%) in optB88-vdW and 0.27 (30%) in RPBE. These are too few for a pass.", "A lower arrangement may exist. A fragment that is no step's reactant has seldom had such a start.", "Of 161 random states and tops on covered faces, a search twice as long from another seed found one lower by over 0.1 eV for 29 (18%), by 1.12 eV at most, and only a higher one for 25. It found one for 1 of the 2 that had none.", "In 14 random cases with no spin in the narrower cells, VASP's r²SCAN+rVV10 gave the saddles' heights over their two ends within 0.008 eV of this program's on average (1.0% of their mean size), and 0.04 eV at worst."], "outcome": "On the lowest proposed path DFT couldn't converge this step's saddle, so the barrier is only an estimate, which may be too high or too low. The top is no stationary point: DFT relaxed it with its reacting coordinates held where PET-MAD's path was highest, and with springs on any other bond within the adsorbate that was about to part. ", "top_above_the_reactants_eV": {"clean": {"rev-vdW-DF2": 0.31, "r²SCAN+rVV10": 0.26, "optB88-vdW": 0.38, "RPBE": 0.31}}, "top_above_the_free_molecule_eV": {"clean": {"rev-vdW-DF2": -1.12, "r²SCAN+rVV10": -1.28, "optB88-vdW": -0.92, "RPBE": -0.44}}, "top_above_the_products_eV": {"clean": {"rev-vdW-DF2": 0.29, "r²SCAN+rVV10": 0.31, "optB88-vdW": 0.24, "RPBE": 0.22}}, "reaction_energy_eV": {"covered": {"rev-vdW-DF2": 0.47, "r²SCAN+rVV10": 0.43, "optB88-vdW": 0.7, "RPBE": 1.62, "range": "1.19 eV, 148% of their mean size (0.27 eV without RPBE)", "signs": "agree"}, "clean": {"rev-vdW-DF2": 0.02, "r²SCAN+rVV10": -0.05, "optB88-vdW": 0.14, "RPBE": 0.09}}, "in_rev-vdW-DF2": {"apart": {"SiH3CH3*": "it lies clear of the slab", "SiH2CH3*": "Si to 1 Mo and 1 Si; H to 1 Mo", "H*": "H to 2 Mo"}, "at_the_top": {"bonds_to_the_slab_Å": {"Si5–Mo(s)": [2.87], "Si5–Si(s)": [2.87], "H6–Mo(s)": [1.79]}, "own_bonds_Å": {"C1–H2": 1.1, "C1–H3": 1.1, "C1–H4": 1.1, "C1–Si5": 1.87, "Si5–H6": 1.68, "Si5–H7": 1.47, "Si5–H8": 1.5}, "bader_charge_e": 0.05, "bader_charges_e": {"C1": -0.72, "H2": 0.03, "H3": 0.04, "H4": 0.05, "Si5": 2.48, "H6": -0.55, "H7": -0.64, "H8": -0.65}, "work_function_eV": {"the_layer_alone": 5.84, "with_it": 5.28}, "wavenumbers_cm-1": "74i 82 101 154 187 212 409 534 560 653 685 819 867 937 1114 1229 1393 1403 1678 2127 2268 2947 3028 3048", "to_the_nearest_spectators_Å": ["H7–Cl(l) 2.57", "H6–Cl(l) 2.94", "H8–Cl(l) 3.24"]}}, "notes": ["SiH3CH3* is bound differently on the clean face (Si to 2 Mo and 2 Si; H to 1 Mo (×2)), so the two faces' values are of unlike states."], "run_times": ["a search for a fragment's layers with the learned potential PET-MAD (92 atoms): 3,029 s on 16 vCPUs (AMD EPYC).", "anneals by molecular dynamics, and relaxations with a learned potential, and not DFT (84 atoms): 100 s on one shared H100.", "relaxations with a learned potential, and not DFT (84 atoms): 2 s on one shared H100.", "rev-vdW-DF2 relaxation of a slab in our DFT code, 5 runs (84 atoms): 75 to 181 s each on 16 vCPUs (AMD EPYC).", "rev-vdW-DF2 single point on a slab in our DFT code, with a search for lower electronic states, 4 runs (84 to 92 atoms): 36 to 292 s each on 16 vCPUs (AMD EPYC).", "a search for a fragment's poses with the learned potential PET-MAD (80 atoms): 609 s on 16 vCPUs (AMD EPYC).", "a search for a step's saddles with the learned potential PET-MAD, 2 runs (80 to 92 atoms): 1,213 to 2,354 s each on 16 vCPUs (AMD EPYC).", "a search for a fragment's poses among spectators with the learned potential PET-MAD (92 atoms): 936 s on 16 vCPUs (AMD EPYC).", "rev-vdW-DF2 search for a saddle and its ends in our DFT code, with the learned potential PET-MAD choosing the steps (92 atoms): 2,423 s on 16 vCPUs (Intel Xeon).", "r²SCAN+rVV10 single point on a slab in our DFT code, with a search for lower electronic states, 2 runs (84 to 92 atoms): 141 to 163 s each on 16 vCPUs (AMD EPYC).", "optB88-vdW single point on a slab in our DFT code, with a search for lower electronic states, 2 runs (84 to 92 atoms): 96 to 197 s each on 16 vCPUs (Intel Xeon).", "RPBE single point on a slab in our DFT code, with a search for lower electronic states, 2 runs (84 to 92 atoms): 47 to 78 s each on 16 vCPUs (AMD EPYC, Intel Xeon).", "rev-vdW-DF2 force constants of an adsorbate by finite differences in our DFT code, 2 runs (92 atoms): 336 to 465 s each on 16 vCPUs (AMD EPYC)."]}